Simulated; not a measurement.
{"formula": "Y2Ir3ZnSi4", "space_group": "P-4m2", "property": "Bader charges", "method": {"name": "r²SCAN, with Bader's analysis of the density", "program": "our DFT code", "known_error": "In our tests on over 100 crystals, our DFT code's and VASP's mean charges of an element differed by 0.01 e in the median, and by about 0.3 e at most, in perchlorates, where our DFT code's match a calculation with all the electrons."}, "notes": ["Sites are numbered by element in the order of the structure's list, and are given only where an element's atoms differ by 0.05 e or more.", "A Bader charge is not an oxidation state: in a salt it's usually smaller, and in an alloy it also counts how the atoms share the space.", "Our own script averages the atoms' charges, and gives any maximum of the density on a bond between two like atoms of a non-metal or metalloid to those atoms.", "Electrons between the atoms, as in an electride, count as an atom's unless the density has a maximum there.", "The values leave out spin–orbit coupling."], "structure": {"cell": {"a": 4.089, "c": 10.019}, "sites": [["Y", "2g", 0, 0.5, 0.2548], ["Ir", "1a", 0, 0, 0], ["Ir", "2g", 0, 0.5, 0.6255], ["Zn", "1b", 0.5, 0.5, 0], ["Si", "1c", 0.5, 0.5, 0.5], ["Si", "1d", 0, 0, 0.5], ["Si", "2g", 0, 0.5, 0.8604]], "relaxed_in": "r²SCAN", "starting_structure": "a calculated one from the Alexandria database"}, "values": {"mean_charges_e": {"Y": 1.79, "Ir": -2.3, "Zn": 0.17, "Si": 0.79}, "charges_of_unlike_sites_e": {"Ir1": -1.63, "Ir2": -2.63, "Si1": 1.28, "Si2": 1.21, "Si3": 0.33}, "mean_basin_volumes_Å3": {"Y": 14.6, "Ir": 25.3, "Zn": 13.4, "Si": 12.3}}, "ground_state": {"method": "r²SCAN", "program": "our DFT code", "energy_above_hull_meV_per_atom": 64, "magnetic_order": "none"}, "run_times": {"this_property": ["Our DFT code, r²SCAN single point with Bader charges (10 atoms, 576 k-points): 46 s on 4 vCPUs (AMD EPYC)."]}}